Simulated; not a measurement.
{"formula": "B2S2O9", "space_group": "C2", "property": "vacancy", "of": {"defect": "O vacancy", "site": ["O", "4c", 0.1685, 0.3501, 0.5798], "charge": 0}, "method": {"name": "r²SCAN+rVV10 supercell, relaxed in a fixed cell", "program": "dft", "known_error": "In 25 pure metals the vacancy's energy was 0.3 eV from the measured one on average and up to 1.1 eV off, and O's in twelve oxides 0.8 eV and up to 1.9; no alloy or metallic compound was checked, and of magnetic compounds only two oxides, whose O vacancies were 0.3 and 0.9 eV too high."}, "notes": ["It is in a supercell of 104 atoms that repeats every 11.0 Å.", "In the compound the chemical potential of O is at most its element's, and wherever it is lower, the vacancy costs less by as much.", "Only the neutral defect was calculated, though in a crystal with a gap a charged one may cost less.", "An element's sites are numbered in the order in which the structure lists them.", "The remaining notes are on the crystal's structure and ground state.", "The gap in r²SCAN+rVV10 is typically 20 to 30% too narrow, by our tests."], "values": {"formation_energy_with_its_atom_put_in_its_element_eV": 1.94, "the_same_with_no_atom_moved_eV": 2.13, "element_as": "O₂ molecules", "change_of_net_moment_muB": 0.0}, "structure": {"cell": {"a": 7.769, "b": 4.151, "c": 8.459, "beta": 95.16}, "sites": [["B", "4c", 0.0019, 0, 0.8536], ["S", "4c", 0.1679, 0.4986, 0.7291], ["O", "2a", 0, 0.8552, 0], ["O", "4c", 0.0361, 0.7659, 0.7253], ["O", "4c", 0.1321, 0.2671, 0.8615], ["O", "4c", 0.166, 0.1614, 0.208], ["O", "4c", 0.1685, 0.3501, 0.5798]], "relaxed_in": "r²SCAN+rVV10", "starting_structure": "a calculated one from the Materials Project"}, "ground_state": {"method": "r²SCAN+rVV10", "program": "dft", "energy_above_hull_meV_per_atom": 0, "magnetic_order": "none"}, "notes_on_the_results": {"notes": ["Of the sites that DFT relaxed, the cheapest is O5.", "Relaxing moves the nearest atom, S, by 0.07 Å inwards.", "The crystal's gap in r²SCAN+rVV10 is 7.70 eV, and the vacancy leaves 2.0 electrons in it, about 0.4 eV above the valence band, and 2.0 empty states in it, about 7.0 eV above the valence band, and 2.0 empty states in it, about 7.3 eV above the valence band.", "A learned potential (PET-OMat) gave DFT its first guess, and found no other low minimum by pushing the atoms around this vacancy. Further sites were relaxed only with that potential, which puts O2, O4, O3 and O1 higher, though it can misrank them."]}, "run_times": {"this_property": ["The learned potential PET-OMat, relaxations of a supercell with a vacancy (103 atoms, 5 defect positions): 1.9 min on 16 vCPUs (Intel Xeon).", "r²SCAN+rVV10 relaxation in a fixed cell, 2 runs (8 k-points): 27 s (103 atoms, 5 steps) and 33 s (104 atoms, 6 steps) on 16 vCPUs (AMD EPYC).", "r²SCAN+rVV10 single point, 4 runs (103 atoms): from 13 s (8 k-points) to 34 s (8 k-points, spin-polarised) on 16 vCPUs (AMD EPYC), summing to 1.9 min.", "r²SCAN+rVV10 single point, 2 runs (13 atoms): 7 s (64 k-points) and 9 s (128 k-points) on 4 vCPUs (AMD EPYC).", "Together these used 78 vCPU-minutes.", "Its runs, timed or not, include those on the perfect crystal, but not any shared ones behind its element's energy."]}}